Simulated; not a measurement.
{"formula": "CuNiF5", "space_group": "Immm", "property": "magnetic ordering temperature, exchange couplings and magnons", "method": {"name": "r²SCAN+U (U = 3 eV on Cu and 2.4 eV on Ni) fit to collinear orders' energies, with a classical Monte Carlo", "program": "The DFT code and UppASD 6.0.2", "known_error": "On oxides and fluorides with a U it was mostly too low, and came within a quarter of the measured ordering temperature for 7 of 9 in our first test but only 1 of 11 in a second, where it gave 0.1 to 2 times the measured one, and it was far too high for a ferromagnetic iodide."}, "notes": ["These values belong to the calculated collinear order, which may well not be the real one, and another order would have others.", "The couplings are from the energies of collinear orders, with the relaxed crystal held. 29 runs were made, in cells of up to 28 atoms. The k-meshes have 30 to 144 points. The order's distortion, which is averaged out of the structure, is left out of these runs too. It lowers the calculated order, so the model can understate that order's stability and its ordering temperature.", "The Curie–Weiss temperature is much rougher than an ordering temperature, and can have the wrong sign where couplings compete.", "With the same couplings, quantum spins S would have mean-field and Curie–Weiss temperatures (S + 1)/S times as large as these classical ones.", "With a U the couplings and magnons may still be too strong. Classical spins order too low, which can hide that in the temperature.", "The remaining notes are on the crystal's structure and ground state.", "In our tests on five chlorides and bromides, the gap in r²SCAN with a U was up to 1.5 eV too narrow. We have tested no fluoride, whose gap may be several eV too narrow.", "r²SCAN+U can choose the wrong magnetic order, or give one to a crystal that really has none.", "Where Cu is beyond divalent, the gap and the moments can be false: r²SCAN with a U gave both to LaCuO₃, whose films are paramagnetic metals (Wang et al., arXiv:2504.07369, 2025)."], "caution": "Some of these results are doubtful; see the notes after them.", "structure": {"cell": {"a": 3.608, "b": 6.169, "c": 7.53}, "sites": [["Cu", "2a", 0, 0, 0], ["Ni", "2c", 0.5, 0.5, 0], ["F", "2b", 0, 0.5, 0.5], ["F", "4g", 0, 0.3079, 0], ["F", "4i", 0, 0, 0.2493]], "relaxed_in": "r²SCAN+U (U = 3 eV on Cu and 2.4 eV on Ni)", "starting_structure": "a calculated one from the Alexandria database"}, "values": {"neel_temperature_K": null}, "ground_state": {"method": "r²SCAN+U", "program": "dft", "energy_above_hull_meV_per_atom": 76, "magnetic_order": "antiferromagnetic"}, "notes_on_the_results": {"notes": ["Without a U, this fit gave KCuF₃ five times its measured temperature, so with spins on Cu none of the figures below is given as a value.", "They are fitted to E = −Σ J e·e over pairs of unit vectors, so a positive J favours parallel spins. There are 16 couplings, out to 7.3 Å, which take in those of longer bonds. Of the couplings, 5 are too small to tell from none, and taken as none. The fit has no separate term for one bond within that reach, at 7.28 Å, so its coupling is either missing or taken in by others. The fit misses the energies by 0.98 meV per spin, where those energies span 210 meV per spin. The spins are Cu 2.0 and Ni 2.0 μB, by the orders' net moments.", "The chief couplings in meV, each with the first atom's number of such neighbours and how their spins lie: Cu–Ni −3.4 (4 at 3.57 Å, half opposed), −55.1 (2 at 3.77 Å, opposed), −1.1 (4 at 5.22 Å, parallel); Cu–Cu −85.4 (2 at 3.61 Å, opposed), −0.8 (8 at 5.19 Å, half opposed), −2.3 (2 at 6.17 Å, opposed), −1.0 (4 at 7.15 Å, parallel), −2.8 (2 at 7.22 Å, parallel); Ni–Ni −6.1 (2 at 3.61 Å, opposed), +1.5 (2 at 6.17 Å, opposed), −1.1 (4 at 7.15 Å, parallel).", "All of one atom's couplings add up to: Cu +271, Ni +110 meV. In such a sum each counts as positive where it favours this order. In the model, parallel spins lie 211 meV per spin above this order, with the structure held.", "Cooled in UppASD, the model ends in a spiral or canted state, 3.5 meV per spin below this order. That gain is 3.5% of the cooled state's energy. In that state the Cu–Ni pairs at 3.57 Å that are opposed in this order have a mean cosine of 0.00, and the Cu–Ni pairs at 3.57 Å that are parallel in this order have a mean cosine of 0.00.", "In a classical Monte Carlo (UppASD) the cooled state orders at 392 K, against 852 K in mean field. That state isn't the collinear order that was calculated. The Curie–Weiss temperature is −893 K for these classical spins.", "The remaining notes are on the crystal's structure and ground state.", "In its magnetic order, a distortion strains the crystal by up to 0.3% and shifts atoms by up to 0.02 Å, which is averaged out in the structure that is given."]}, "run_times": {"this_property": ["r²SCAN+U single point, 19 runs (spin-polarised): from 12 s (7 atoms, 144 k-points) to 42 s (28 atoms, 36 k-points) on 4 vCPUs, summing to 7.0 min.", "r²SCAN+U single point, 10 runs (28 atoms, 30 k-points, spin-polarised): 10 to 22 s each on 16 vCPUs, summing to 2.2 min.", "UppASD, classical Heisenberg Monte Carlo temperature scan with the model's ground state (4 spins and 46 couplings per cell, supercells of some thousands of spins): 36 s on 16 vCPUs (AMD EPYC).", "Together these used 74 vCPU-minutes."]}}